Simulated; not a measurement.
{"material": "amorphous Al₅₀Ti₅₀ oxide", "family": "amorphous high-κ oxides", "design": {"base": "Al", "second": "Ti", "second_percent": 50, "third": null, "third_percent": 0, "fourth": null, "fourth_percent": 0, "nitrogen": 0}, "nominal_atomic_percent": {"Al": 18.18, "O": 63.64, "Ti": 18.18}, "method": "One cell of this glass, which learned potentials quenched from the melt and DFT then relaxed. One cell's values scatter about the glass's. Springs kept the hot anions from pairing. So fast a quench leaves more disorder than a real glass has, and the composition may really crystallise or unmix. VASP then calculated the cells in r²SCAN+rVV10 at one k-point, without spin. A cell counts as relaxed if no force is over 0.15 eV/Å. A learned potential proposes how the ions follow a strain or a field, and directions in which it slides are pinned. That can leave one cell's modulus a fifth too high. The moduli are Voigt's averages, an upper bound. Neighbours are counted within 1.32 times the cation's usual distance to its three nearest anions, and their means are over the cations. The mean bond length averages each kind of bond's median. The formation energy is from the elements' crystals and molecules, whose runs had their own cutoff and k-meshes, with no correction. The electrons' responses are plain r²SCAN's. The spectrum is of independent electrons on a finer mesh, with the empty bands raised by HSE06's shift. Tauc's line is fitted where α is 30,000 to 200,000 per cm, and no gap is given where it ends well below the cells' lowest transitions. The index is at 633 nm, from ε∞ in a finite field, with that spectrum's dispersion.", "check_against_measurements": {"summary": "Against measurements on dense films and bulk glasses of oxides and oxynitrides, this method's mean error, and its root-mean-square error in a change, were: density 1% low and 5% (45 cases); Young's modulus 18% low and 21% (29 cases); index 1% high and 3% (34 cases); dielectric constant κ 3% low and 37% (76 cases); Tauc gap 13% low and 23% (31 cases, and 1 with no value). Over amorphous materials of all sorts, they were 1% high and 2% for 50 bond lengths, and 1% high and 13% for 53 coordination numbers. No formation energy or thermal conductivity was compared.", "properties": {"density": {"bar": "met", "least_change_taken_as_resolved": "12%"}, "Young's modulus": {"bar": "missed, with an error in a change of 21% (23% among films), against a bar of 11% and 64% for predicting no change", "least_change_taken_as_resolved": "26%"}, "refractive index": {"bar": "missed, with an error in a change of 4.1% among films, against a bar of 3.5% and 19% for predicting no change", "least_change_taken_as_resolved": "7%"}, "dielectric constant κ": {"bar": "missed, with an error in a change of 37% (45% among films), against a bar of 15% and 90% for predicting no change", "least_change_taken_as_resolved": "57%"}, "Tauc gap": {"bar": "missed, with an error in a change of 23%, against a bar of 9% and 39% for predicting no change", "least_change_taken_as_resolved": "26%"}, "mean bond length": {"bar": "missed, with an error in a change of 2.7% among films, against a bar of 2% and 22% for predicting no change", "least_change_taken_as_resolved": "4%"}, "mean coordination number": {"bar": "missed, with an error in a change of 13% (15% among films), against a bar of 10% and 69% for predicting no change", "least_change_taken_as_resolved": "17%"}}}, "atoms_in_the_cell": {"Al": 18, "O": 63, "Ti": 18}, "density_g_per_cm3": 3.692, "youngs_modulus_gpa": 161.35, "mean_coordination": 5.25, "mean_bond_length_angstrom": 1.888, "formation_energy_ev_per_atom": -3.279, "static_dielectric_constant": 17.418, "refractive_index": 2.102, "tauc_gap_ev": 4.206, "bulk_modulus_gpa": 140.925, "shear_modulus_gpa": 61.623, "electronic_dielectric_constant": 4.219, "hse06_gap_between_levels_at_gamma_ev": 3.986, "failures": [], "structure_from_the_learned_potential": {"cubic_cell_side_angstrom": 10.188, "positions_angstrom": {"Al": [[9.966, 6.979, 7.457], [6.416, 5.604, 0.862], [2.634, 5.295, 7.684], [0.054, 2.775, 2.615], [2.539, 1.631, 1.994], [8.343, 5.29, 2.894], [1.688, 7.595, 9.652], [6.685, 0.616, 5.043], [4.322, 7.381, 1.28], [4.708, 7.464, 8.776], [4.553, 1.558, 9.789], [5.269, 4.339, 8.133], [8.993, 7.473, 0.442], [2.519, 7.955, 5.862], [3.932, 2.232, 6.769], [3.322, 4.797, 2.148], [2.016, 0.962, 4.712], [4.415, 2.406, 3.745]], "O": [[10.013, 4.513, 3.065], [6.847, 0.514, 1.723], [3.911, 4.232, 6.628], [9.164, 0.143, 7.508], [9.719, 4.611, 9.876], [7.996, 2.554, 10.185], [4.773, 5.707, 1.711], [1.995, 3.846, 8.436], [8.07, 1.969, 5.363], [8.459, 7.793, 6.347], [5.613, 1.925, 6.07], [0.611, 1.465, 8.696], [3.49, 3.102, 2.393], [0.949, 2.581, 1.081], [0.4, 3.657, 5.567], [1.773, 10.01, 1.698], [0.567, 7.549, 0.884], [8.782, 2.767, 7.855], [8.751, 1.894, 2.613], [5.042, 10.049, 9.826], [3.993, 7.484, 4.83], [6.7, 9.777, 6.552], [3.38, 7.68, 10.001], [0.927, 8.421, 6.638], [7.039, 4.285, 2.141], [7.86, 9.73, 4.133], [6.5, 4.726, 9.474], [9.93, 6.173, 5.721], [5.841, 7.324, 0.139], [5.265, 9.636, 4.755], [4.67, 2.642, 8.399], [5.08, 4.116, 4.354], [2.394, 9.391, 4.622], [0.788, 7.072, 3.817], [0.62, 0.952, 5.799], [3.002, 7.735, 2.462], [6.608, 4.34, 6.868], [7.886, 4.612, 4.679], [2.919, 1.494, 0.209], [10.056, 9.246, 3.308], [6.181, 2.0, 3.673], [8.127, 8.7, 1.33], [4.225, 5.764, 8.457], [7.479, 10.049, 9.322], [3.835, 8.199, 7.205], [5.456, 2.473, 0.8], [3.269, 2.128, 5.107], [6.227, 7.816, 7.87], [5.232, 8.667, 2.14], [2.731, 5.159, 3.815], [2.799, 0.805, 7.242], [1.305, 1.809, 3.363], [8.257, 6.875, 3.802], [2.188, 5.122, 0.86], [8.137, 6.134, 1.207], [3.794, 0.766, 3.013], [1.299, 6.432, 8.404], [1.462, 9.276, 9.111], [9.11, 7.801, 8.889], [9.635, 0.422, 0.533], [5.969, 6.479, 5.643], [2.339, 6.069, 6.053], [8.662, 5.566, 7.68]], "Ti": [[9.597, 2.272, 6.257], [1.24, 0.56, 0.039], [6.938, 2.462, 1.71], [1.277, 8.324, 2.449], [8.265, 4.19, 8.931], [7.828, 9.032, 7.794], [1.18, 0.055, 7.439], [4.059, 9.18, 3.504], [6.329, 9.314, 0.653], [5.422, 8.26, 6.169], [8.527, 10.172, 2.504], [9.375, 7.948, 4.604], [8.826, 1.176, 9.227], [7.73, 5.868, 6.034], [1.24, 3.997, 10.034], [0.903, 5.208, 4.64], [4.098, 5.497, 5.131], [6.593, 3.296, 5.265]]}}, "structure_relaxed_by_dft": {"cubic_cell_side_angstrom": 10.194, "positions_angstrom": {"Al": [[9.976, 6.975, 7.459], [6.417, 5.603, 0.862], [2.632, 5.291, 7.679], [0.053, 2.778, 2.622], [2.534, 1.632, 2.0], [8.345, 5.294, 2.89], [1.691, 7.599, 9.654], [6.686, 0.616, 5.062], [4.327, 7.393, 1.289], [4.708, 7.462, 8.783], [4.559, 1.557, 9.796], [5.275, 4.337, 8.133], [9.001, 7.467, 0.439], [2.522, 7.97, 5.87], [3.931, 2.225, 6.769], [3.331, 4.795, 2.151], [2.0, 0.969, 4.732], [4.412, 2.404, 3.755]], "O": [[10.018, 4.521, 3.056], [6.861, 0.515, 1.722], [3.899, 4.228, 6.623], [9.189, 0.101, 7.541], [9.74, 4.629, 9.894], [8.003, 2.557, 10.19], [4.777, 5.712, 1.718], [1.976, 3.844, 8.426], [8.063, 1.975, 5.393], [8.455, 7.784, 6.357], [5.607, 1.92, 6.057], [0.62, 1.463, 8.705], [3.486, 3.102, 2.403], [0.947, 2.57, 1.086], [0.401, 3.693, 5.546], [1.771, 10.016, 1.696], [0.57, 7.548, 0.879], [8.81, 2.764, 7.873], [8.753, 1.899, 2.618], [5.042, 10.054, 9.834], [3.995, 7.497, 4.83], [6.71, 9.774, 6.561], [3.384, 7.681, 10.009], [0.921, 8.423, 6.637], [7.037, 4.289, 2.145], [7.874, 9.748, 4.146], [6.506, 4.724, 9.474], [9.941, 6.193, 5.725], [5.84, 7.325, 0.143], [5.276, 9.638, 4.767], [4.678, 2.637, 8.401], [5.076, 4.122, 4.356], [2.387, 9.406, 4.636], [0.793, 7.079, 3.817], [0.602, 0.983, 5.82], [3.004, 7.754, 2.467], [6.604, 4.327, 6.86], [7.888, 4.616, 4.678], [2.924, 1.495, 0.213], [10.057, 9.243, 3.298], [6.183, 2.002, 3.669], [8.135, 8.702, 1.322], [4.225, 5.764, 8.451], [7.476, 10.059, 9.323], [3.841, 8.209, 7.208], [5.456, 2.471, 0.802], [3.26, 2.131, 5.11], [6.227, 7.818, 7.884], [5.241, 8.679, 2.146], [2.736, 5.175, 3.813], [2.786, 0.801, 7.232], [1.296, 1.802, 3.369], [8.262, 6.882, 3.797], [2.206, 5.111, 0.85], [8.141, 6.134, 1.208], [3.795, 0.76, 3.016], [1.309, 6.438, 8.398], [1.446, 9.278, 9.121], [9.111, 7.783, 8.892], [9.641, 0.422, 0.527], [5.974, 6.486, 5.655], [2.35, 6.086, 6.053], [8.669, 5.55, 7.679]], "Ti": [[9.617, 2.331, 6.245], [1.242, 0.566, 0.036], [6.936, 2.464, 1.716], [1.273, 8.341, 2.436], [8.285, 4.179, 8.961], [7.832, 9.025, 7.805], [1.163, 0.048, 7.445], [4.06, 9.181, 3.509], [6.341, 9.318, 0.65], [5.428, 8.268, 6.172], [8.531, 10.18, 2.509], [9.37, 7.953, 4.61], [8.828, 1.169, 9.231], [7.746, 5.862, 6.052], [1.249, 3.983, 10.039], [0.923, 5.26, 4.604], [4.117, 5.506, 5.142], [6.609, 3.29, 5.253]]}}, "run_times": ["melt and quench on the learned potential PET-MAD-S 1.6, 6 runs (99 atoms): 3,532 to 7,170 s each on 4 vCPUs (AMD EPYC, Intel Xeon).", "r²SCAN+rVV10 relaxation in VASP, 6 runs (99 atoms): 620 to 3,032 s each on 16 vCPUs (AMD EPYC, Intel Xeon).", "r²SCAN response to a field in VASP, 4 runs (99 atoms): 772 to 1,514 s each on 16 vCPUs (AMD EPYC, Intel Xeon).", "r²SCAN+rVV10 force constants in VASP, 4 runs (99 atoms): 579 to 993 s each on 16 vCPUs (AMD EPYC, Intel Xeon).", "r²SCAN+rVV10 elastic constants in VASP, 6 runs (99 atoms): 749 to 2,638 s each on 16 vCPUs (AMD EPYC, Intel Xeon).", "HSE06 levels in VASP, 4 runs (99 atoms): 141 to 248 s each on 16 vCPUs (AMD EPYC, Intel Xeon).", "r²SCAN optical spectrum in VASP, 4 runs (99 atoms): 389 to 445 s each on 16 vCPUs (AMD EPYC, Intel Xeon)."]}